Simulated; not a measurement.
{"material": "SrGe on 4H-SiC(000-1)", "family": "contacts to silicon carbide", "design": {"semiconductor": "4H-SiC", "face": "(000-1)", "contact": "SrGe"}, "name": "SrGe on 4H-SiC(000-1)", "semiconductor": "4H-SiC", "semiconductor_face": "(000-1)", "contact": "SrGe", "contact_structure": "relaxed from COD 2311053", "contact_space_group": "Cmcm", "spin": "none, so any magnetic order is left out", "terminating_element": null, "segregated_element": null, "method": "Periodic cells of alternating semiconductor and contact, each with two interfaces and its own orientation of the contact, which takes the strain. The learned potential PET-MAD chose each cell's endings and arrangement. Our DFT code then relaxed all but the semiconductor's middle in r²SCAN (PAW, 480 eV). A barrier joins r²SCAN's Fermi level to the bulk's HSE06 band edges through the electrostatic potential in that middle, with spin–orbit coupling in the valence edge. It is the named face's, and the interface energy is the mean of that face's and the opposite one's. The interface energy is against the bulk semiconductor and the strained contact, whose strain energy is the learned potential's, at the chemical potentials given, which are in the middle of any range that is left free, and against the pure element for any added atoms. That with no reservoir has each cell at the potentials that favour it least, of those that the two crystals allow. A relaxation has settled once its forces are under 0.12 eV/Å and the next step promises under 0.03 eV, or once they are under 0.35 eV/Å and two steps have gained under 0.03 eV.", "check_against_measurements": {"summary": "This method failed its comparison with measurements on such contacts. Against 8 published barriers of cleanly laid or reacted contacts on bare 6H-SiC, it was 0.39 eV off (root mean square), and 0.18 eV too high on average. Seven more, on oxygen-covered 3C-SiC, were 0.71 eV too low. Over all 15, the difference between two contacts was 0.51 eV off, which is worse than the 0.41 eV of predicting none, and had the right sign in only 12 of 23 pairs that differ by 0.2 eV or more. Most compounds, and interface energies, are unchecked. The calculated gaps are 0.11 to 0.14 eV under the measured ones in Hara's thesis (Kyoto University). So these values are this method's, and aren't known to be a real contact's.", "properties": {}}, "notes": ["with one cell, the barrier is that of the arrangement found, and another search could give a different one", "on this polar face the barrier is rough, as the potential's slope in the semiconductor's middle is followed in a straight line to the face", "every interface is clean and at 0 K; the search lets the outer 3 to 4 Å of each crystal mix, which for a reactive metal can take up most or all of the contact, as that may be only 11 Å thick", "the search is short and can miss the lowest arrangement, and the barriers have no image lowering or band bending", "the k-mesh is shifted to leave out the zone's centre, so states at a band's very edge aren't sampled; a negative barrier means that the Fermi level lies in the band, and its size is rough", "VASP supplied the band edges' small steps from the k-mesh to the true extrema, and the spin–orbit shift", "the search could add or remove outer atoms, so the element that meets the contact needn't be the one that usually ends this face"], "caution": "Some of these results are doubtful; see the notes after them.", "electron_barrier_eV": 2.73, "hole_barrier_eV": 0.41, "hse06_band_gap_eV": 3.14, "interface_energy_J_per_m2": 1.74, "interface_energy_with_no_reservoir_J_per_m2": 2.13, "values_are": "means over the cells", "cells_without_a_result": 0, "barrier_standard_error_eV": 0.27, "barrier_standard_error_is": "from the 0.27 eV by which such a contact's cells usually scatter", "chemical_potentials_against_the_elements_eV": {"Si": -0.36, "C": -0.36, "Sr": -0.73, "Ge": -0.73}, "cells": [{"contact_face": "(010)", "contact_strains_percent": [-4.5, -4.6], "area_angstrom2": 73.7, "formula": "C72Ge20Si76Sr23", "electron_barrier_eV": 2.73, "hole_barrier_eV": 0.41, "interface_energy_J_per_m2": 1.74, "rough_electron_barrier_at_the_opposite_face_eV": 0.71, "k_mesh": [4, 4, 1], "largest_force_eV_per_angstrom": 0.113, "relaxation_settled": true, "thickest_mixed_layer_angstrom": 0.0, "contact_atoms": 43, "contact_atoms_over_3.6_angstrom_from_the_semiconductors": 28, "structure_from_the_learned_potential": {"lattice_angstrom": [[9.227, 0.0, 0.0], [4.614, 7.991, 0.0], [5.039, 1.997, 38.037]], "species": ["Sr", "Sr", "Sr", "Sr", "Ge", "Ge", "Ge", "Ge", "Si", "Si", "Si", "Si", "Si", "Si", "Si", "Si", "Si", "C", "C", "C", "C", "C", "C", "C", "C", "C", "Si", "Si", "Si", "Si", "Si", "Si", "Si", "Si", "Si", "C", "C", "C", "C", "C", "C", "C", "C", "C", "Si", "Si", "Si", "Si", "Si", "Si", "Si", "Si", "Si", "C", "C", "C", "C", "C", "C", "C", "C", "C", "Si", "Si", "Si", "Si", "Si", "Si", "Si", "Si", "Si", "C", "C", "C", "C", "C", "C", "C", "C", "C", "Si", "Si", "Si", "Si", "Si", "Si", "Si", "Si", "Si", "C", "C", "C", "C", "C", "C", "C", "C", "C", "Si", "Si", "Si", "Si", "Si", "Si", "Si", "Si", "Si", "C", "C", "C", "C", "C", "C", "C", "C", "C", "Si", "Si", "Si", "Si", "Si", "Si", "Si", "Si", "Si", "C", "C", "C", "C", "C", "C", "C", "C", "C", "Si", "Si", "Si", "Si", "Si", "Si", "Si", "Si", "Si", "C", "C", "C", "C", "C", "C", "C", "C", "C", "Si", "Si", "Si", "Si", "Sr", "Sr", "Sr", "Sr", "Sr", "Sr", "Sr", "Ge", "Ge", "Ge", "Ge", "Ge", "Ge", "Ge", "Ge", "Sr", "Sr", "Sr", "Sr", "Sr", "Sr", "Sr", "Sr", "Ge", "Ge", "Ge", "Ge", "Ge", "Ge", "Ge", "Ge", "Sr", "Sr", "Sr", "Sr"], "cartesian_positions_angstrom": [[11.826, 7.668, -13.327], [4.857, 3.756, -13.328], [1.5, 1.501, -13.307], [8.196, 5.887, -13.303], [7.898, 2.789, -12.993], [10.821, 4.479, -12.407], [5.372, 6.658, -12.605], [4.51, 0.837, -12.375], [7.715, 2.682, -10.572], [9.327, 5.27, -10.382], [10.764, 2.783, -10.382], [3.14, 0.039, -10.414], [6.1, 5.39, -10.472], [4.64, 7.919, -10.472], [3.048, 5.313, -10.396], [6.06, 0.028, -10.297], [4.59, 2.574, -10.297], [7.718, 6.21, -9.905], [1.546, 0.92, -9.906], [7.69, 0.881, -9.908], [6.143, 3.559, -9.907], [10.767, 6.239, -9.712], [3.095, 3.545, -9.711], [9.201, 3.538, -9.731], [4.592, 6.205, -9.724], [4.59, 0.876, -9.567], [7.702, 6.215, -7.918], [1.542, 0.904, -7.918], [7.694, 0.886, -7.924], [6.151, 3.561, -7.923], [10.767, 6.224, -7.83], [3.082, 3.551, -7.829], [9.218, 3.548, -7.861], [4.606, 6.213, -7.855], [4.607, 0.885, -7.745], [6.163, 7.113, -7.305], [7.678, 4.448, -7.287], [9.226, 1.764, -7.287], [10.762, 4.44, -7.25], [6.175, 1.792, -7.268], [9.218, 7.085, -7.224], [3.055, 1.78, -7.224], [4.626, 4.436, -7.251], [12.305, 7.119, -7.251], [6.166, 1.785, -5.353], [7.683, 4.445, -5.366], [9.224, 7.094, -5.333], [9.227, 1.771, -5.366], [10.764, 4.44, -5.347], [12.303, 7.113, -5.35], [3.063, 1.78, -5.334], [4.621, 4.439, -5.349], [6.158, 7.108, -5.371], [7.693, 0.892, -4.724], [9.222, 3.551, -4.737], [10.768, 6.215, -4.721], [1.532, 0.885, -4.725], [3.077, 3.557, -4.721], [4.618, 6.22, -4.736], [4.616, 0.892, -4.73], [6.155, 3.554, -4.724], [7.684, 6.214, -4.725], [7.69, 0.888, -2.832], [9.227, 3.552, -2.832], [10.765, 6.215, -2.832], [1.538, 0.888, -2.832], [3.076, 3.552, -2.832], [4.614, 6.215, -2.832], [4.614, 0.888, -2.832], [6.152, 3.552, -2.832], [7.69, 6.215, -2.832], [0.0, 0.0, -2.209], [1.538, 2.664, -2.209], [3.076, 5.327, -2.209], [3.076, 0.0, -2.209], [4.614, 2.664, -2.209], [6.152, 5.327, -2.209], [6.152, 0.0, -2.209], [7.69, 2.664, -2.209], [9.227, 5.327, -2.209], [0.0, 0.0, -0.315], [1.538, 2.664, -0.315], [3.076, 5.327, -0.315], [3.076, 0.0, -0.315], [4.614, 2.664, -0.315], [6.152, 5.327, -0.315], [6.152, 0.0, -0.315], [7.69, 2.664, -0.315], [9.227, 5.327, -0.315], [7.69, 0.888, 0.315], [9.227, 3.552, 0.315], [10.765, 6.215, 0.315], [1.538, 0.888, 0.315], [3.076, 3.552, 0.315], [4.614, 6.215, 0.315], [4.614, 0.888, 0.315], [6.152, 3.552, 0.315], [7.69, 6.215, 0.315], [7.69, 0.888, 2.203], [9.227, 3.552, 2.203], [10.765, 6.215, 2.203], [1.538, 0.888, 2.203], [3.076, 3.552, 2.203], [4.614, 6.215, 2.203], [4.614, 0.888, 2.203], [6.152, 3.552, 2.203], [7.69, 6.215, 2.203], [6.152, 1.776, 2.826], [7.69, 4.44, 2.826], [9.227, 7.103, 2.826], [9.227, 1.776, 2.826], [10.765, 4.44, 2.826], [12.303, 7.103, 2.826], [3.076, 1.776, 2.826], [4.614, 4.44, 2.826], [6.152, 7.103, 2.826], [6.147, 1.784, 4.736], [7.68, 4.431, 4.73], [9.232, 7.102, 4.734], [9.234, 1.764, 4.725], [10.772, 4.445, 4.726], [12.293, 7.102, 4.742], [3.076, 1.772, 4.722], [4.615, 4.45, 4.746], [6.154, 7.098, 4.739], [7.697, 0.897, 5.345], [9.23, 3.544, 5.327], [10.753, 6.205, 5.354], [1.541, 0.879, 5.359], [3.075, 3.542, 5.335], [4.615, 6.237, 5.373], [4.607, 0.892, 5.322], [6.146, 3.556, 5.373], [7.695, 6.198, 5.355], [9.231, 3.526, 7.201], [3.102, 3.555, 7.244], [7.675, 6.196, 7.266], [7.644, 0.883, 7.256], [1.596, 0.857, 7.275], [4.602, 0.886, 7.242], [4.598, 6.22, 7.316], [10.798, 6.225, 7.31], [6.099, 3.587, 7.324], [6.147, -0.002, 7.786], [3.073, 5.32, 7.817], [1.541, 2.644, 7.835], [7.68, 2.686, 7.852], [7.724, 7.965, 7.874], [4.603, 2.652, 7.915], [6.125, 5.346, 7.937], [9.242, 5.266, 7.908], [9.224, 0.068, 7.939], [10.576, 2.604, 9.716], [7.938, 2.817, 9.726], [9.407, 4.827, 9.778], [9.075, 0.579, 9.804], [4.031, 4.484, 9.938], [6.923, 6.774, 10.029], [5.546, 0.844, 10.03], [2.79, 1.765, 12.786], [6.573, 3.639, 12.806], [9.906, 5.58, 12.806], [13.302, 7.774, 12.838], [5.779, 0.692, 13.639], [9.298, 2.692, 13.897], [3.589, 4.685, 13.651], [6.99, 6.696, 13.636], [8.711, 7.686, 15.242], [7.531, 1.682, 15.371], [11.067, 3.7, 15.374], [5.274, 5.689, 15.253], [4.684, 2.689, 16.079], [8.136, 4.716, 16.121], [11.598, 6.687, 16.084], [1.231, 0.67, 16.122], [8.712, 7.679, 18.772], [7.564, 1.689, 18.759], [11.035, 3.689, 18.772], [5.247, 5.675, 18.776], [4.685, 2.674, 19.585], [8.14, 4.689, 19.574], [11.592, 6.692, 19.581], [1.222, 0.685, 19.575], [2.946, 1.661, 21.198], [6.433, 3.677, 21.182], [9.845, 5.695, 21.196], [13.334, 7.707, 21.181], [3.537, 4.692, 22.025], [6.922, 6.647, 22.088], [5.829, 0.686, 21.985], [9.326, 2.707, 21.996]]}, "structure_relaxed_in_r2scan": {"lattice_angstrom": [[9.227, 0.0, 0.0], [4.614, 7.991, 0.0], [5.009, 1.983, 37.99]], "species": ["Sr", "Sr", "Sr", "Sr", "Ge", "Ge", "Ge", "Ge", "Si", "Si", "Si", "Si", "Si", "Si", "Si", "Si", "Si", "C", "C", "C", "C", "C", "C", "C", "C", "C", "Si", "Si", "Si", "Si", "Si", "Si", "Si", "Si", "Si", "C", "C", "C", "C", "C", "C", "C", "C", "C", "Si", "Si", "Si", "Si", "Si", "Si", "Si", "Si", "Si", "C", "C", "C", "C", "C", "C", "C", "C", "C", "Si", "Si", "Si", "Si", "Si", "Si", "Si", "Si", "Si", "C", "C", "C", "C", "C", "C", "C", "C", "C", "Si", "Si", "Si", "Si", "Si", "Si", "Si", "Si", "Si", "C", "C", "C", "C", "C", "C", "C", "C", "C", "Si", "Si", "Si", "Si", "Si", "Si", "Si", "Si", "Si", "C", "C", "C", "C", "C", "C", "C", "C", "C", "Si", "Si", "Si", "Si", "Si", "Si", "Si", "Si", "Si", "C", "C", "C", "C", "C", "C", "C", "C", "C", "Si", "Si", "Si", "Si", "Si", "Si", "Si", "Si", "Si", "C", "C", "C", "C", "C", "C", "C", "C", "C", "Si", "Si", "Si", "Si", "Sr", "Sr", "Sr", "Sr", "Sr", "Sr", "Sr", "Ge", "Ge", "Ge", "Ge", "Ge", "Ge", "Ge", "Ge", "Sr", "Sr", "Sr", "Sr", "Sr", "Sr", "Sr", "Sr", "Ge", "Ge", "Ge", "Ge", "Ge", "Ge", "Ge", "Ge", "Sr", "Sr", "Sr", "Sr"], "cartesian_positions_angstrom": [[11.832, 7.654, -13.342], [4.848, 3.767, -13.342], [1.515, 1.537, -13.326], [8.237, 5.88, -13.322], [7.852, 2.764, -12.966], [10.923, 4.535, -12.426], [5.413, 6.682, -12.592], [4.565, 0.868, -12.345], [7.72, 2.683, -10.558], [9.321, 5.275, -10.391], [10.765, 2.773, -10.391], [3.138, 0.038, -10.433], [6.099, 5.391, -10.474], [4.641, 7.917, -10.473], [3.035, 5.305, -10.407], [6.054, 0.028, -10.313], [4.588, 2.567, -10.313], [7.714, 6.208, -9.894], [1.543, 0.915, -9.893], [7.689, 0.879, -9.903], [6.142, 3.558, -9.903], [10.763, 6.241, -9.714], [3.096, 3.539, -9.714], [9.204, 3.54, -9.733], [4.582, 6.199, -9.727], [4.586, 0.874, -9.562], [7.701, 6.214, -7.919], [1.541, 0.901, -7.919], [7.692, 0.881, -7.923], [6.146, 3.559, -7.923], [10.762, 6.226, -7.837], [3.082, 3.546, -7.837], [9.216, 3.546, -7.871], [4.599, 6.208, -7.86], [4.6, 0.882, -7.751], [6.158, 7.108, -7.302], [7.677, 4.445, -7.285], [9.225, 1.764, -7.285], [10.761, 4.439, -7.251], [6.17, 1.788, -7.267], [9.216, 7.085, -7.218], [3.053, 1.777, -7.219], [4.622, 4.434, -7.248], [12.302, 7.115, -7.248], [6.166, 1.784, -5.354], [7.682, 4.443, -5.366], [9.221, 7.091, -5.334], [9.226, 1.769, -5.366], [10.765, 4.44, -5.349], [12.303, 7.111, -5.35], [3.061, 1.777, -5.334], [4.62, 4.437, -5.35], [6.156, 7.106, -5.37], [7.692, 0.89, -4.729], [9.222, 3.55, -4.743], [10.767, 6.215, -4.726], [1.531, 0.884, -4.73], [3.076, 3.555, -4.725], [4.616, 6.218, -4.74], [4.616, 0.89, -4.736], [6.154, 3.553, -4.729], [7.682, 6.212, -4.729], [7.69, 0.888, -2.832], [9.227, 3.552, -2.832], [10.765, 6.215, -2.832], [1.538, 0.888, -2.832], [3.076, 3.552, -2.832], [4.614, 6.215, -2.832], [4.614, 0.888, -2.832], [6.152, 3.552, -2.832], [7.69, 6.215, -2.832], [0.0, 0.0, -2.209], [1.538, 2.664, -2.209], [3.076, 5.327, -2.209], [3.076, 0.0, -2.209], [4.614, 2.664, -2.209], [6.152, 5.327, -2.209], [6.152, 0.0, -2.209], [7.69, 2.664, -2.209], [9.227, 5.327, -2.209], [0.0, 0.0, -0.315], [1.538, 2.664, -0.315], [3.076, 5.327, -0.315], [3.076, 0.0, -0.315], [4.614, 2.664, -0.315], [6.152, 5.327, -0.315], [6.152, 0.0, -0.315], [7.69, 2.664, -0.315], [9.227, 5.327, -0.315], [7.69, 0.888, 0.315], [9.227, 3.552, 0.315], [10.765, 6.215, 0.315], [1.538, 0.888, 0.315], [3.076, 3.552, 0.315], [4.614, 6.215, 0.315], [4.614, 0.888, 0.315], [6.152, 3.552, 0.315], [7.69, 6.215, 0.315], [7.69, 0.888, 2.203], [9.227, 3.552, 2.203], [10.765, 6.215, 2.203], [1.538, 0.888, 2.203], [3.076, 3.552, 2.203], [4.614, 6.215, 2.203], [4.614, 0.888, 2.203], [6.152, 3.552, 2.203], [7.69, 6.215, 2.203], [6.152, 1.776, 2.826], [7.69, 4.44, 2.826], [9.227, 7.103, 2.826], [9.227, 1.776, 2.826], [10.765, 4.44, 2.826], [12.303, 7.103, 2.826], [3.076, 1.776, 2.826], [4.614, 4.44, 2.826], [6.152, 7.103, 2.826], [6.15, 1.786, 4.734], [7.678, 4.434, 4.727], [9.232, 7.101, 4.733], [9.235, 1.765, 4.72], [10.772, 4.448, 4.723], [12.295, 7.104, 4.738], [3.077, 1.774, 4.721], [4.615, 4.448, 4.744], [6.152, 7.099, 4.736], [7.699, 0.897, 5.342], [9.23, 3.547, 5.314], [10.755, 6.209, 5.357], [1.542, 0.88, 5.355], [3.074, 3.544, 5.34], [4.612, 6.236, 5.374], [4.61, 0.894, 5.326], [6.147, 3.558, 5.376], [7.694, 6.202, 5.358], [9.23, 3.534, 7.173], [3.092, 3.542, 7.24], [7.676, 6.201, 7.259], [7.652, 0.888, 7.237], [1.595, 0.86, 7.261], [4.596, 0.889, 7.226], [4.603, 6.222, 7.307], [10.793, 6.23, 7.293], [6.109, 3.585, 7.317], [6.153, 0.004, 7.791], [3.063, 5.316, 7.818], [1.531, 2.644, 7.819], [7.688, 2.687, 7.836], [7.726, 7.969, 7.884], [4.602, 2.649, 7.921], [6.127, 5.347, 7.941], [9.24, 5.272, 7.892], [9.226, 0.058, 7.928], [10.532, 2.603, 9.686], [7.972, 2.803, 9.7], [9.455, 4.851, 9.729], [9.038, 0.568, 9.76], [4.104, 4.487, 9.884], [6.903, 6.764, 10.015], [5.458, 0.822, 9.993], [2.792, 1.778, 12.786], [6.566, 3.627, 12.801], [9.898, 5.592, 12.812], [13.306, 7.771, 12.839], [5.781, 0.695, 13.655], [9.295, 2.693, 13.878], [3.58, 4.693, 13.663], [6.99, 6.694, 13.638], [8.71, 7.683, 15.257], [7.524, 1.677, 15.368], [11.07, 3.704, 15.372], [5.273, 5.69, 15.262], [4.684, 2.689, 16.086], [8.138, 4.711, 16.118], [11.602, 6.688, 16.087], [1.23, 0.673, 16.119], [8.716, 7.683, 18.736], [7.563, 1.69, 18.732], [11.04, 3.694, 18.744], [5.248, 5.678, 18.746], [4.685, 2.677, 19.577], [8.143, 4.689, 19.571], [11.594, 6.693, 19.572], [1.223, 0.69, 19.571], [2.948, 1.668, 21.198], [6.426, 3.686, 21.185], [9.853, 5.693, 21.195], [13.337, 7.695, 21.183], [3.537, 4.692, 22.002], [6.935, 6.653, 22.054], [5.831, 0.687, 21.971], [9.335, 2.711, 21.978]]}}], "notes_on_the_results": {"notes": ["at hole barriers under 0.48 eV the Fermi level is inside r²SCAN's own valence band, whose holes may hold the barrier up", "the search could add or remove atoms at the chemical potentials given, as if from a reservoir, and the interface energy includes what that gained; had the two crystals been their only source, with pure elements left over, the same cells would give 2.13 J/m², or less if those elements reacted in turn"]}, "run_times": ["structure search with the learned potential PET-MAD (191 atoms): 723 s on 16 vCPUs (Intel Xeon).", "r²SCAN relaxation in our DFT code (191 atoms): 435 s on 16 vCPUs (Intel Xeon).", "r²SCAN single point in our DFT code (191 atoms): 1,708 s on 16 vCPUs (Intel Xeon)."]}